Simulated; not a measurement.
{"formula": "Sr6GaN", "space_group": "C2/m", "property": "magnetic ground state among collinear orders", "method": {"name": "r²SCAN+rVV10", "program": "dft", "known_error": "On metals with no moment on V to Ni or in an f shell in our tests, it told rightly whether a magnet has a net moment or is an antiferromagnet in 4 of 7, gave moments to 7 of 18 that have no magnetic order, and made weak magnets' moments several times too large. Its competing phases and elements may have used any of our builds. Put on one zero, their energies agreed within 0.13 meV per atom in nine of ten, but about one magnetic run in fifty ended in another state."}, "notes": ["The moments are spins alone, and a site's is that within a sphere whose radius is about 0.4 of its atom's shortest bond.", "A label such as Sr2 counts that element's sites, in the structure's order.", "The polarisation is averaged over about 0.1 eV.", "r²SCAN+rVV10 can give a metal moments that are too large, or that the real one lacks, and can choose the wrong order."], "caution": "Some of these results are doubtful; see the notes after them.", "structure": {"cell": {"a": 7.736, "b": 11.959, "c": 6.937, "beta": 104.91}, "sites": [["Sr", "4i", 0.2364, 0, 0.6713], ["Sr", "8j", 0.1647, 0.3466, 0.7484], ["Ga", "2a", 0, 0, 0], ["N", "2d", 0, 0.5, 0.5]], "relaxed_in": "r²SCAN+rVV10", "starting_structure": "a calculated one from the Alexandria database"}, "values": {"magnetic_order": "ferromagnetic", "kind_of_order_is_decided_in_this_method": false, "net_moment_μB_per_formula_unit": 1.68, "magnetisation_T": 0.063, "site_moments_μB": {"Sr2": 0.04, "Ga": 0.19, "N": 0.03}, "spin_polarisation_at_fermi_level_percent": 14}, "ground_state": {"method": "r²SCAN+rVV10", "program": "dft", "energy_above_hull_meV_per_atom": 85}, "notes_on_the_results": {"notes": ["By their coarse meshes of k-points, the list's energies can be several meV off.", "The magnetic order is undecided, since a rougher run with opposed spins, which are slight within the atomic spheres, ended near or below parallel spins and wasn't followed up. The values are for the lowest of the other states.", "No state is clearly lower than this one, of those found from eight collinear starts. The list's distances and energies, per Ga, are from rougher runs with fewer k-points, on the structure relaxed from parallel spins. With the two compared states relaxed and with the full k-points, the best other state lies 23 meV per Ga higher. Most of the moment lies outside the spheres of the atoms that count as magnetic, so these energies aren't couplings between those atoms' spins. One rougher run, whose opposed spins are slight within the atomic spheres, ended 0.7 meV per Ga above parallel spins, and isn't counted among the other states. So parallel spins may lead by less or not at all.", "The best other state, which lay at +35 meV per Ga in the rougher runs, has relaxed into a structure that differs from the ground state's by a strain of up to 1.8% and shifts of up to 0.04 Å. A start with parallel spins that is relaxed from there reaches no clearly lower form."]}}